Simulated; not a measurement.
{"formula": "AlN", "space_group": "F-43m", "property": "barrier to an ion's migration", "of": {"ion": "N", "charge": -3, "mechanism": "vacancy", "path": "the easiest"}, "method": {"name": "HSE06 in a supercell, on paths from nudged elastic bands in the learned potential PET-MAD", "program": "The DFT code, with UPET 0.3.1 and ASE 3.30 for the paths", "known_error": "In our tests on 21 barriers of charged defects in insulators, nearly all of them vacancies, HSE06 missed the measured one by 0.16 eV on average and was too low in 17, where r²SCAN missed by 0.13 eV; none of those had a charge of over 2, for which supercells err more; the highest of those barriers is about 2.7 eV."}, "notes": ["The barrier is the least energy, above the lowest form of one isolated vacancy, at which the hops that were found join into an endless path. The energy to make the vacancy, its binding to other defects, and zero-point motion are left out.", "The potential's own figures come from structures that the learned potential PET-MAD relaxed and DFT didn't. The potential was trained on r²SCAN, and has no notion of charge.", "HSE06 samples the supercell's whole zone with one special k-point.", "Within one search, any second potential only recalculates the energies, with no atom moved, and its figures aren't given here.", "Fixed settings of the search for hops, unless a run says otherwise: BFGS relaxes the defect's forms to 0.015 eV/Å or for 150 steps, whichever comes first. Each hop is first relaxed halfway along, in up to 5 of the roomiest ways past the atoms in between. Only hops that may bear on a barrier, and a few more, get a band, by one of those ways. Another way gets one only if its middle lies below that band's top, so a lower way can be missed. A band starts with 5 to 9 images between its ends, and has springs of 1 eV/Å² and the improved tangent. FIRE moves it to 0.3 eV/Å or for 25 steps, and then, with its top image climbing and looser limits for the others, to 0.04 eV/Å or for 80 steps. A band that passes a resting place is split there. A top image that hasn't settled is then moved on its own, by BFGS. A hop is given up if its ends relax to other places, if over 0.12 eV/Å is left on its top image, or if an atom jumps over 2.2 Å between images. In a larger cell BFGS relaxes each form and saddle to 0.01 eV/Å or for 110 steps, with a saddle kept from moving along its unstable mode, or along its band if none is found. It counts as lost there if its fastest atom's distance to one of its 4 nearest neighbours changes by over 0.3 Å. Any band still running 120 minutes into the search is stopped, and so is any relaxation at 180 minutes.", "Fixed settings of the denser bands in PET-MAD: up to 12 hops that still have no saddle, and may decide the easiest path or the barrier that was asked for, get such bands from two starts, and keep the lower. Those have 7 to 35 images between their ends, whatever number the run has set, and springs of 5 eV/Å². FIRE moves them whole for up to 250 steps, and only then do their top images climb, by BFGS. They are given up 220 minutes into the search, and in this potential the search's other two limits on time are 180 minutes longer than usual.", "Fixed settings of DFT's correction of a hop: it takes up to 10 quasi-Newton steps, which start from the potential's force constants and move no atom over 0.2 Å. They end once the next is predicted to change the energy by under 0.02 eV, or 0.06 after the last that is allowed, and that change is added. A saddle whose first forces reach 0.15 eV/Å (rms) is also tested by a step off it, if any step is left. HSE06 takes its own such steps after the semilocal functional's, from that one's geometry and force constants wherever it has settled the cell.", "The remaining notes are on the crystal's structure and ground state.", "The gap in r²SCAN is typically 20 to 30% too narrow, by our tests."], "caution": "Some of these results are doubtful; see the notes after them.", "values": {"barrier_eV": 3.05, "path_crosses_the_crystal": "in all three directions", "hops_calculated_in_DFT": [{"between": "two N sites", "length_Å": 3.09, "direction": "along ⟨110⟩", "saddle_above_the_lowest_form_eV": 3.05}], "neighbours_of_the_moving_ion": {"at_the_limiting_saddle": "1 Al at 1.79 Å, 4 more Al at 2.25 to 2.31 Å and 2 N at 2.64 Å", "nearest_other_atom_there": "N at 3.10 Å", "nearest_Al_there_had_they_not_moved": "1.41 Å", "nearest_Al_when_it_is_on_its_lattice_site": "4 at 1.89 Å"}, "by_the_learned_potential_alone": {"barrier_without_size_correction_eV": null, "energies_along_the_limiting_hop_without_size_correction_eV": [0.0, 1.15, 3.41, 5.13, 3.55, 1.24, 0.0], "limiting_hop_bows_by_Å": 0.3}}, "structure": {"cell": {"a": 4.37}, "sites": [["Al", "4a", 0, 0, 0], ["N", "4c", 0.25, 0.25, 0.25]], "relaxed_in": "r²SCAN", "starting_structure": "a calculated one from the Materials Cloud three-dimensional crystals database, as copied in the data set Massive Atomic Diversity"}, "ground_state": {"method": "r²SCAN", "program": "dft", "energy_above_hull_meV_per_atom": 24, "magnetic_order": "none"}, "notes_on_the_results": {"notes": ["The supercell has 54 atoms and repeats every 9.3 Å, with the crystal's lattice held. The vacancy is made by removing N³⁻, against a uniform background charge, so no polaron goes with it. A real vacancy may take a lower charge than that. The lattice is r²SCAN's, and HSE06's own could give another barrier. The potential has no notion of charge, so its own energies may be those of another charge.", "The barrier isn't corrected for the strain between the defect and its periodic copies, which is often worth 0.1 eV. The potential's correction, from a cell of 324 atoms (16.1 Å), wasn't applied, since the potential misses HSE06's energy for a form or saddle here by over 0.2 eV. With the larger cell's energies, the potential's own barrier would go from 5.13 to 4.02 eV. No elastic band was run there, and its forms and saddles were only relaxed again, so one of them may have turned into another. By a sum over point charges, the charge's interaction with its copies makes the barrier too high by about 2.3 eV divided by the static permittivity, which wasn't calculated.", "For comparison, r²SCAN by the DFT code puts the limiting saddle 3.06 eV above the same form of the vacancy, in the same supercell, where HSE06 has 3.05.", "On the vacancy and the saddle as r²SCAN had relaxed them, HSE06 found forces of 0.07 and 0.05 eV/Å (rms), for which the change from relaxing, under 0.02 eV, was only estimated.", "The potential's own barrier has no value, since the top of a hop that may decide the barrier changes from 5.13 to 4.02 eV between supercells of 54 and 324 atoms. Taken as they stand, its energies give 5.13 eV in this supercell. The potential's own barrier is rough, as any over 3 eV is, since a potential learns few cells that are so squeezed.", "The search follows a limited number of forms and hops, and can miss a lower path. Of 2 candidate hops, 1 was followed to a saddle. The search dropped 1 of the 2 beforehand, for lying over about 8 eV halfway or for sliding to another resting place.", "The remaining notes are on the crystal's structure and ground state.", "The crystal lies 24 meV per atom above another structure of this formula, a measured one (COD 9008860) in space group P6_3mc."]}, "run_times": {"this_property": ["HSE06 single point, 3 runs: from 4 s (2 atoms, 5×5×5 k-mesh) to 16 s (53 atoms, 1 k-point, charged cell) on 16 vCPUs (AMD EPYC), summing to 35 s.", "r²SCAN single point, 8 runs: from 4 s (2 atoms, 5×5×5 k-mesh) to 11 s (53 atoms, 1 k-point, charged cell) on 4 vCPUs (AMD EPYC), summing to 73 s.", "The learned potential PET-MAD, relaxations and nudged elastic bands for a vacancy's hops, then single points of the smaller cell in PET-OMat (53 atoms, at least 1 path, minima and saddles relaxed again with 323 atoms): 99 s on 16 vCPUs (AMD EPYC).", "The learned potential PET-MAD, finite-difference Hessian to precondition DFT's steps, 2 runs (53 atoms): 49 to 52 s each on 4 vCPUs (AMD EPYC).", "r²SCAN single point, 2 runs (53 atoms, 1 k-point, charged cell): 11 s each on 4 vCPUs (AMD EPYC).", "Together these used 49 vCPU-minutes."]}}